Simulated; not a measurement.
{"formula": "La2FeSbO7", "space_group": "Imma", "property": "lattice thermal conductivity", "of": {"temperature_K": 600}, "method": {"name": "the phonons' Boltzmann equation with three-phonon, four-phonon and isotope scattering but none by spins, and wave-like tunnelling between branches, on forces from r²SCAN+U", "program": "The DFT code, phono3py 4.13 and FourPhonon 1.3, with our own scripts for the force constants", "known_error": "In our test of r²SCAN near 300 K on 7 crystals with such strongly damped phonons, it was typically a factor of 1.4 from the measured value, and mostly too low. None of those was a metal or a magnet, or held hydrogen."}, "notes": ["The crystal is taken as perfectly ordered, and any mixing of its elements on one kind of site, as in a solid solution, would usually lower the conductivity, and greatly if their masses differ widely.", "The conductivity is a mean over directions, for the perfect lattice as it is at 0 K, whether or not that survives to this temperature.", "The force constants were fitted to the forces in 64 randomly displaced supercells, with Born charges found by perturbation theory with PBEsol+U, on the crystal as relaxed in that, with a U of 3.5 eV on Fe.", "The forces are those of the antiferromagnetic state that was calculated, at 0 K. Heat that the spins carry is left out, and so is their scattering of phonons. That scattering would lower the lattice's part, above all where the spins are disordered. In our test at 300 K, MnF₂, MnO and MnTe, and NiO and Fe₂O₃ with a U, came out at 0.7 to 1.4 times their measured conductivities, but Cr₂O₃ at 3.4 times.", "The strongest bonds set the cubic forces' share, which says little of a loosely held atom.", "The carriers' medians are weighted by the heat that each mode carries, and that of the free path needn't be the product of the other two. These medians follow whichever modes still carry the heat, so more scattering can raise them.", "Branches are counted from the lowest at each wavevector.", "The phonons' mesh has 250 wavevectors, and a listed mode's share of the heat is that of all its equivalent wavevectors together. The modes nearest Γ also stand for the longer waves that the mesh misses, so their shares, and those of the lowest frequencies, depend on the mesh. The four-phonon rates are sampled at random, so the lifetime and share of a mode that is scattered mostly that way can be far off.", "Tunnelling between branches is in the conductivity, and is left out of the shares of the heat and of the medians.", "An element's sites are numbered in the order in which the structure lists them.", "The heat capacity and the diffusivity too are the vibrations' alone.", "Wavevectors q are in the reciprocal axes of the conventional cell.", "The values leave out spin–orbit coupling.", "The remaining notes are on the crystal's structure and ground state.", "In our tests on oxides, the gap in r²SCAN with a U missed measured ones by 0.5 eV on average, and was about as often too wide as too narrow.", "r²SCAN+U can choose the wrong magnetic order, or give one to a crystal that really has none."], "caution": "Some of these results are doubtful; see the notes after them.", "values": {"conductivity_W_per_m_K": 1.7, "conductivity_by_axis_W_per_m_K": {"a": 1.5, "b": 1.9, "c": 1.7}, "isotopically_pure_conductivity_W_per_m_K": 1.7, "conductivity_in_100_nm_grains_W_per_m_K": 1.6, "conductivity_by_axis_within_one_100_nm_grain_W_per_m_K": {"a": 1.4, "b": 1.7, "c": 1.5}, "frequency_below_which_heat_is_carried_in_100_nm_grains_cm-1": {"50%": 72, "90%": 334}, "percent_of_heat_by_the_lowest_three_branches_in_100_nm_grains": 38, "lattice_thermal_diffusivity_mm2_per_s": 0.59, "isochoric_heat_capacity_MJ_per_m3_K": 2.89, "heat_carriers": {"median_free_path_nm": 7.4, "median_speed_km_per_s": 3.0, "median_lifetime_ps": 2.1, "percent_of_heat_capacity_that_carries_half_the_heat": 0.53}, "frequency_below_which_heat_is_carried_cm-1": {"50%": 66, "90%": 283}, "percent_of_heat_by_frequency_cm-1": {"0 to 100": 68, "100 to 200": 15, "200 to 300": 8, "300 to 400": 3, "400 to 500": 1, "500 to 600": 3, "over 600": 2}, "percent_of_heat_by_branch": {"1": 10, "2": 21, "3": 9, "4": 16, "5": 11, "6": 2, "7 to 66": 32}, "modes_that_carry_the_most_heat": [{"branch": 1, "at": "q = (0, 1/5, 0)", "equivalent_wavevectors": 2, "frequency_cm-1": 30, "speed_km_per_s": 3.3, "lifetime_ps": 24, "percent_of_heat": 5.7}, {"branch": 4, "at": "q = (0, 0, 1/5)", "equivalent_wavevectors": 2, "frequency_cm-1": 40, "speed_km_per_s": 6.3, "lifetime_ps": 9.4, "percent_of_heat": 5.1}, {"branch": 4, "at": "q = (0, 1/5, 0)", "equivalent_wavevectors": 2, "frequency_cm-1": 58, "speed_km_per_s": 6.2, "lifetime_ps": 5.6, "percent_of_heat": 4.8}, {"branch": 4, "at": "q = (1/5, 0, 0)", "equivalent_wavevectors": 2, "frequency_cm-1": 59, "speed_km_per_s": 6.3, "lifetime_ps": 4.1, "percent_of_heat": 3.7}, {"branch": 5, "at": "q = (1/5, 1/5, 0)", "equivalent_wavevectors": 4, "frequency_cm-1": 79, "speed_km_per_s": 5.7, "lifetime_ps": 3.1, "percent_of_heat": 3.6}, {"branch": 2, "at": "q = (0, 1/5, 1/5)", "equivalent_wavevectors": 4, "frequency_cm-1": 37, "speed_km_per_s": 3.2, "lifetime_ps": 9.9, "percent_of_heat": 3.6}, {"branch": 2, "at": "q = (0, 0, 1/5)", "equivalent_wavevectors": 2, "frequency_cm-1": 23, "speed_km_per_s": 3.6, "lifetime_ps": 18, "percent_of_heat": 3.2}, {"branch": 5, "at": "q = (1/5, 0, 1/5)", "equivalent_wavevectors": 4, "frequency_cm-1": 72, "speed_km_per_s": 6.0, "lifetime_ps": 2.4, "percent_of_heat": 3.0}], "heat_capacity_weighted_anharmonic_linewidth_percent_of_frequency": 7.8, "cubic_forces_at_classical_thermal_displacements_percent_of_harmonic": 20, "four_phonon_percent_of_heat_carrying_phonons_scattering": 22, "tunnelling_percent_of_conductivity": 39}, "structure": {"cell": {"a": 7.45, "b": 7.532, "c": 10.566}, "sites": [["La", "4a", 0, 0, 0], ["La", "4c", 0.25, 0.25, 0.25], ["Fe", "4d", 0.25, 0.25, 0.75], ["Sb", "4b", 0, 0, 0.5], ["O", "4e", 0, 0.25, 0.1262], ["O", "4e", 0, 0.25, 0.4282], ["O", "4e", 0, 0.25, 0.8298], ["O", "16j", 0.1957, 0.0422, 0.6241]], "relaxed_in": "r²SCAN+U (U = 2.5 eV on Fe)", "starting_structure": "a guess, made by putting other elements into another crystal's structure, and relaxing or resizing it with learned potentials"}, "ground_state": {"method": "r²SCAN+U", "program": "dft", "energy_above_hull_meV_per_atom": 18, "magnetic_order": "antiferromagnetic"}, "notes_on_the_results": {"notes": ["The conductivity would be 21% higher without four-phonon scattering, and unchanged in the relaxation-time approximation.", "Our own correction for the longest sound waves, which phono3py's mesh samples poorly, gives 10% of the conductivity.", "The grains' walls are taken to scatter every phonon. The conductivity in grains includes 0.67 W/(m K) of tunnelling, which was calculated again with the walls' scattering added to the modes' widths. The values by axis within one grain include tunnelling.", "Tunnelling isn't calculated again for the mean values without four-phonon scattering and with one isotope of each element, but is held at 0.67 W/(m K).", "By the fitted force constants, the lowest optical mode at Γ is 28 cm⁻¹, with 97% of its kinetic energy on La (80% on La1 and 17% on La2); and the lowest mode of the waves that double the cell, at q = (1/2, 0, 1/2), is 36 cm⁻¹, with 99% of its kinetic energy on La (93% on La1). Under 40 cm⁻¹ the fit can be off by tens of cm⁻¹, and can hide a weak instability. A mode can be low because its atoms are heavy, so these shares needn't show which atom is held most loosely.", "At 600 K its phonons are strongly damped. Heat then also shifts their frequencies, which is left out, and can change the value by a third or more.", "A separate calculation of its harmonic spectrum, by frozen waves, found no imaginary mode at its own wavevectors."]}, "run_times": {"this_property": ["Drawing of randomly displaced supercells: 2 s on 4 vCPUs (AMD EPYC).", "r²SCAN+U single point, 68 runs (spin-polarised): from 15 s (88 atoms, 2 k-points) to 75 s (110 atoms, 6 k-points) on 16 vCPUs (AMD EPYC), summing to 31 min.", "PBEsol+U single point (22 atoms, 3×3×3 k-mesh, spin-polarised): 19 s on 4 vCPUs (AMD EPYC).", "PBEsol+U single point (22 atoms, 5×5×5 k-mesh, spin-polarised): 18 s on 16 vCPUs (AMD EPYC).", "PBEsol+U relaxation (22 atoms, 3×3×3 k-mesh, spin-polarised, 5 steps): 11 s on 16 vCPUs (AMD EPYC).", "PBEsol+U single point with band energies, 3 runs (22 atoms, 5×5×5 k-mesh, spin-polarised): from 19 s (bands at 15 k-points) to 27 s (bands at 79 k-points) on 16 vCPUs (AMD EPYC), summing to 67 s.", "PBEsol+U DFPT permittivity and Born charges with their ground state (22 atoms, 72 k-points, further k-points of its own for the field's response, spin-polarised): 96 s on 16 vCPUs (AMD EPYC).", "phono3py and FourPhonon, phonon Boltzmann transport with three-phonon scattering and randomly sampled four-phonon processes, after a fit of force constants to given forces (22 atoms, 250 three-phonon q-points): 3.9 min on 16 vCPUs (Intel Xeon).", "Together these used 10 vCPU-hours."]}}